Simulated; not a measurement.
{"formula": "Si(CN2)2", "space_group": "Pn-3m", "property": "point defect", "of": {"defect": "P on N's site"}, "method": {"name": "r²SCAN supercell at one k-point, searched from several starting structures in PBEsol, corrected for its size, and set against HSE06's band edges", "program": "VASP 6.6.1, with our DFT code for the band edges and the permittivity, and pydefect 0.10.1 for the correction", "known_error": "This sort of defect wasn't checked systematically, but donors' levels deeper than 0.1 eV were 0.4 eV from measured ones on average, and anion vacancies' 0.6 eV; formation energies were 0.5 eV off for Schottky and Frenkel pairs, nearly all in halides, and a like calculation of neutral oxygen vacancies was 0.8 eV off."}, "notes": ["An electron that might trap itself beside it wasn't sought. Only the nearest neighbours are listed, so longer bonds may be left out.", "The remaining notes are on the crystal's structure and ground state.", "The gap in r²SCAN is typically 20 to 30% too narrow, by our tests."], "caution": "Some of these results are doubtful; see the notes after them.", "structure": {"origin_choice": 2, "cell": {"a": 6.641}, "sites": [["Si", "2a", 0.25, 0.25, 0.25], ["C", "4b", 0, 0, 0], ["N", "8e", 0.1043, 0.1043, 0.1043]], "relaxed_in": "r²SCAN", "starting_structure": "a calculated one from the Materials Project"}, "values": {"stable_charges": null, "transition_levels": null, "formation_energy_with_fermi_level_at_valence_band_top_eV": null, "formation_energy_with_fermi_level_in_mid_gap_eV": null}, "ground_state": {"method": "r²SCAN", "program": "our DFT code", "energy_above_hull_meV_per_atom": 222, "magnetic_order": "none"}, "notes_on_the_results": {"notes": ["The perfect crystal gains by a distortion that a defect or a carrier set off in another calculation, so it is probably unstable at 0 K, and these numbers are for the undistorted form.", "Charges from +2 to −2 were calculated, in a supercell of 56 atoms whose images lie 11.5 Å apart. There, at one mean-value k-point, away from Γ, VASP relaxed 13 defect structures with PBEsol, and then, with r²SCAN, the best at each charge that the defect held. A relaxation stops, often at its first step in the second functional, once it is predicted to gain under 4 meV more in the first or 8 meV in the second, and that gain is counted. One that runs out of steps may have up to 50 meV left. The size correction (after Kumagai and Oba) uses a static permittivity of 4.5.", "The band edges are HSE06's, by our DFT code, 5.6 eV apart. Aligned by the mean electrostatic potential, HSE06's valence-band top lies 0.55 eV below r²SCAN's, and its conduction-band bottom 0.19 eV above r²SCAN's, whose gap is 4.82 eV with the supercell's settings. Unless it is said below, a deep level stays put while those edges move, so its depth changes by that edge's shift.", "The defect's levels aren't settled, since at a charge of −2 the whole cell rearranged. Started from the same rearrangement, the perfect supercell gains nothing that matters in PBEsol, so the rearrangement is the defect's own, and reaches too far for this cell.", "The study goes on without counting those runs of the defect, so none of the numbers below is settled. As the Fermi level rises through the gap, the defect's charge goes from +1 to 0, then −1. (+1/0) lies 0.83 eV above the valence-band top and 4.74 eV below the conduction-band bottom. (0/−1) lies 4.48 eV above the valence-band top and 1.08 eV below the conduction-band bottom.", "At a charge of 0, it has 1 C at 1.66 Å and 1 Si at 2.24 Å, where N had 1 C at 1.20 Å and 1 Si at 1.68 Å, and lies 1.6 Å off the site, and one N atom has moved 1.0 Å away from the defect's site. At a charge of −1, with one unpaired electron and 57% of the atoms' spin on one C, it has 1 C at 1.72 Å and 1 Si at 2.19 Å, where N had 1 C at 1.20 Å and 1 Si at 1.68 Å, and lies 1.5 Å off the site, and one N atom has moved 1.0 Å away from the defect's site. At a charge of +1, with one unpaired electron and 73% of the atoms' spin on one P and one N, it has 1 C at 1.71 Å and 1 Si at 2.31 Å, where N had 1 C at 1.20 Å and 1 Si at 1.68 Å, and lies 1.6 Å off the site, and one N atom has moved 1.0 Å away from the defect's site.", "Formation energy, not settled: 3.03 eV with the Fermi level in mid-gap (2.20 eV at the valence-band top and 1.95 eV at the conduction-band bottom), with chemical potentials, counted from the elements at 0 K, of −1.12 eV for P and 0.00 eV for N, in equilibrium with elemental C, solid Si₃N₄ from the Materials Project and solid P₃N₅ from the Materials Project. By these energies the crystal can't form from N₂ at 1000 K and 1 bar (−1.03 eV for N), so, of the growths that its competing phases allow, the one that needs the least of that gas is taken, whether or not it is the best. These energies put the crystal 216 meV per atom above its competing phases of other formulas, so it is taken as level with them, which narrows the chemical potentials' range or fixes them.", "At a charge of −1 the defect can capture a hole from the valence-band top, which frees 4.48 eV. Its luminescence isn't settled, since its levels aren't, so these numbers are only for information. The atoms then move, by 2.7 amu^½ Å in mass-weighted distance, and give 1.14 eV to phonons, so the emission peaks at 3.35 eV. Of that relaxation, 0.29 eV is the correction for the cell's size, mostly for the ions' polarisation beyond it. The motion and its forces are only those within the cell. By the forces that set off that motion, the phonons' mean energy is 120 meV, and so the Huang–Rhys factor is 9.5. That makes the band 0.87 eV wide at half its height in the cold, and 0.88 eV at 300 K. The two states' parabolas cross 2.5 eV up, which is the classical barrier to capture without light. Any error in HSE06's gap passes into these energies.", "At a charge of +2 and −2 at least one starting structure didn't settle, or rearranged the whole cell, and is left out.", "These further numbers aren't settled. Another state at a charge of −2 isn't counted, since the whole cell rearranged. If it is counted, then by r²SCAN's own states, at +2, +1, 0, −1 and −2, (−1/−2) lies 0.44 eV below the conduction-band bottom."]}, "run_times": {"this_property": ["Our DFT code, r²SCAN single point (14 atoms, 32 k-points): 8 s on 4 vCPUs (Intel Xeon Platinum 8375C).", "Our DFT code, HSE06 single point with band energies (14 atoms, 3×3×3 k-mesh, bands at 5 k-points): 19 s on 16 vCPUs (AMD EPYC).", "Our DFT code, r²SCAN single point with band energies (14 atoms, 54 k-points, bands at 4 k-points): 4 s on 4 vCPUs (Intel Xeon 6975P-C).", "Our DFT code, r²SCAN DFPT Γ-point phonons, permittivity and Born charges with their ground state (14 atoms, 32 k-points, further k-points of its own for the field's response): 32 s on 4 vCPUs (Intel Xeon 6975P-C).", "pydefect, finite-size charge corrections, 18 runs: 2 to 3 s each on 4 vCPUs (AMD EPYC), summing to 43 s.", "Its runs, timed or not, include those on the perfect crystal, and any on an element, but not those behind its hull of competing phases."]}}